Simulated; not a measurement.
{"formula": "Cs2RbCeF6", "space_group": "P2_1/c", "property": "magnetic ground state among collinear orders", "method": {"name": "r²SCAN+U (U = 1 eV on Ce)", "program": "dft", "known_error": "On oxides and halides of Ce and uranium we have tested it on only two measured magnets, which are too few to give its error."}, "notes": ["The moments are spins alone, and a site's is that within a sphere whose radius is about 0.4 of its atom's shortest bond.", "The electrons with a U may settle in several states, and this is the lowest that a search found in this cell. The moment on Ce is the spin alone, without the orbital moment, which opposes the spin and is usually larger.", "In our tests on UO₂, CeO₂ and CeF₃, the gap in r²SCAN+U was about 1 to 3 eV too narrow (against the measured gaps in Chen and Kaltsoyannis, J. Phys. Chem. C 126, 11426, 2022; Lukens et al., Chemical Science, 2023; and Itoh et al., Journal of Luminescence, 2009)."], "caution": "Some of these results are doubtful; see the notes after them.", "structure": {"cell": {"a": 6.901, "b": 7.035, "c": 11.936, "beta": 125.13}, "sites": [["Cs", "4e", 0.2366, 0.0397, 0.7487], ["Rb", "2a", 0, 0, 0], ["Ce", "2d", 0.5, 0, 0.5], ["F", "4e", 0.194, 0.1901, 0.4588], ["F", "4e", 0.2596, 0.7384, 0.4464], ["F", "4e", 0.3621, 0.0365, 0.274]], "relaxed_in": "r²SCAN+U (U = 1 eV on Ce)", "starting_structure": "a guess, made by putting other elements into another crystal's structure, and relaxing or resizing it with learned potentials"}, "values": {"magnetic_order": "ferromagnetic", "kind_of_order_is_decided_in_this_method": false, "net_moment_μB_per_formula_unit": 1.0, "magnetisation_T": 0.049, "site_moments_μB": {"Ce": 0.93}}, "ground_state": {"method": "r²SCAN+U", "program": "dft", "energy_above_hull_meV_per_atom": 5}, "notes_on_the_results": {"notes": ["The lowest orders that were compared lie within 1 meV per magnetic atom of each other, so in this method the crystal would order only below about 10 K, if at all, unless other pairs of spins couple more strongly.", "Learned potentials relaxed some other structures of this formula and put them higher, and DFT didn't calculate them, so one may still be lower.", "The magnetic order is undecided, since the lowest states are too close to rank with confidence. One of them has opposed spins and no net moment, and the values are for another.", "This is the lowest state found from nine collinear starts. With the full k-points, and relaxed only where that promised a gain, the best other state, in which the share of Ce–Ce pairs that are opposed is all at 6.90 Å, half at 6.93 Å and none at 7.03 Å, lies within 0.1 meV per Ce of it."]}}